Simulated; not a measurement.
{"formula": "YMg11Cu", "space_group": "C2/m", "property": "Bader charges", "method": {"name": "r²SCAN, with Bader's analysis of the density", "program": "our DFT code", "known_error": "In our tests on over 100 crystals, our DFT code's and VASP's mean charges of an element differed by 0.01 e in the median, and by about 0.3 e at most, in perchlorates, where our DFT code's match a calculation with all the electrons."}, "notes": ["Sites are numbered by element in the order of the structure's list, and are given only where an element's atoms differ by 0.05 e or more.", "A Bader charge is not an oxidation state: in a salt it's usually smaller, and in an alloy it also counts how the atoms share the space.", "Our own script averages the atoms' charges, and gives any maximum of the density on a bond between two like atoms of a non-metal or metalloid to those atoms.", "Electrons between the atoms, as in an electride, count as an atom's unless the density has a maximum there."], "structure": {"cell": {"a": 5.689, "b": 14.298, "c": 7.573, "beta": 110.75}, "sites": [["Y", "2a", 0, 0, 0], ["Mg", "2c", 0, 0, 0.5], ["Mg", "4e", 0.25, 0.25, 0], ["Mg", "8j", 0.0961, 0.3976, 0.2185], ["Mg", "8j", 0.1845, 0.1701, 0.3579], ["Cu", "2d", 0, 0.5, 0.5]], "relaxed_in": "r²SCAN", "starting_structure": "a calculated one from the Alexandria database"}, "values": {"mean_charges_e": {"Y": 1.35, "Mg": 0.76, "Cu": -5.41}, "charges_of_unlike_sites_e": {"Mg1": 0.81, "Mg2": 0.66, "Mg3": 0.84, "Mg4": 0.73}, "mean_basin_volumes_Å3": {"Y": 22.5, "Mg": 14.5, "Cu": 64.5}, "electrons_outside_the_atoms_per_formula_unit": 4.32}, "ground_state": {"method": "r²SCAN", "program": "our DFT code", "energy_above_hull_meV_per_atom": 22, "magnetic_order": "none"}, "notes_on_the_results": {"notes": ["The density has maxima away from the nuclei, whose 4.32 electrons per formula unit belong to no atom.", "The basins leave out 14% of the cell, where the density is under 0.001 electrons per bohr³ or belongs to no atom."]}, "run_times": {"this_property": ["Our DFT code, r²SCAN single point with Bader charges (13 atoms, 375 k-points): 49 s on 16 vCPUs (AMD EPYC)."]}}